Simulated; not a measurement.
{"material": "amorphous SiO₂/largely crystalline HfO₂ with an oxide layer of 50% Lu and 50% Sc", "family": "dipole layers between amorphous silica and largely crystalline hafnia", "design": {"dopant": "Sc", "codopant": "Lu", "share": 50}, "added_cations_1e14_per_cm2": {"Lu": 3.63, "Sc": 3.63}, "method": "Learned potentials made this structure. NEP89 quenched the two films, and PET-MAD relaxed them, and then, with every mass set to 25 u, melted the middle of the stack at 5000 K, held it at 3200 K for 4.5 ps, cooled it to 1400 K in 9 ps and then to 100 K, and relaxed it. r²SCAN at 500 eV (PAW, Γ point, dipole correction) then relaxed it for up to 12 steps, towards 0.12 eV/Å. Atoms tagged 0 stayed where the potentials put them, and those tagged 2 moved as one body. The undoped stacks' and crystalline oxides' values were calculated beforehand in the DFT code, with the same PAW files. A threshold shift is the vacuum step of a blank, which is the same stack with a layer of HfO₂, less this stack's.", "check_against_measurements": "This method missed its check: for six elements, differences between mean shifts were 0.32 V off, where 0.25 was allowed and predicting no change gives 0.44. That supports a large change's direction, and not its size. The other quantities are unchecked. No measured shift was compared for Lu. Measured with Sc alone, in other stacks: −0.05 V for a whole film of its oxide, with fixed charge taken out (Adachi et al., ECS Transactions 11(4), 157, 2007).", "limits": "There is no silicon channel, gate metal or fixed charge, and the layer was put at the interface by hand. The potentials have no explicit long-range electrostatics. PET-MAD's energies favour large dipoles more than r²SCAN's do, so it probably exaggerates differences between layers. The slab's free faces can set its gap. The melt's height is fixed by an assumed volume for each oxide, which the added thickness mostly repeats.", "note": "This is one small glass. Its step scatters from glass to glass by 0.6 to 1.2 V, depending on the layer, so only the mean of many is a prediction. A state's shares are as the DFT code divides it among the atoms, and another division would give other shares.", "zero_of_the_shifts": "The blank only adds HfO₂ to HfO₂, which should shift nothing, yet its vacuum step lies 0.26 ± 0.05 V from that of the stack with no layer, for an unknown cause. So the zero of these shifts is unsure by about that much, and those from the blank were mostly more negative than the measured ones. This layer's mean shift is negative from the blank and positive from the stack with no layer, so the calculation doesn't show which way it moves a threshold.", "threshold_shift_of_all_cells_V": {"mean": -0.151, "standard_error": 0.079, "cells": 128, "mean_from_the_stack_with_no_layer": 0.113}, "r2SCAN": {"vacuum_step_hafnia_less_silica_eV": -1.622, "slab_gap_eV": 3.329, "highest_filled_state_shares": {"O": 0.85, "Si": 0.0, "Hf": 0.01, "Lu": 0.13, "Sc": 0.0}, "lowest_empty_state_shares": {"O": 0.41, "Si": 0.0, "Hf": 0.59, "Lu": 0.0, "Sc": 0.0}, "threshold_shift_V": 0.27, "largest_force_left_eV_per_angstrom": 0.092, "dopants": {"Lu": {"effective_coordination_number": 4.72, "oxygen_bond_angstrom": 2.172, "share_of_its_oxygens_on_Si": 0.47, "share_of_its_oxygens_on_Hf": 0.4}, "Sc": {"effective_coordination_number": 4.71, "oxygen_bond_angstrom": 2.075, "share_of_its_oxygens_on_Si": 0.44, "share_of_its_oxygens_on_Hf": 0.44}}, "Si_O_Si_bridges": 43, "oxygens_on_one_Si": 10, "O_O_bonds": 0}, "structure_from_the_learned_potentials": {"cell_angstrom": [10.5, 10.5, 29.0], "elements": "O O O O Si O O Si O Si O Si O O O O O Si Si O O Si Si Si O Si O O O Si O O O Si Si O O O Si O Si O O Si O Si O O Si O O O O O Si O O O O O O Si O Si Si O O O Si O O Si O O Hf O O O O O Hf O Hf Hf O O O Hf Hf O Hf Hf O O Hf Hf O O O O O O O O O Hf O O Hf Hf O O O O O O O Hf O O O Hf Hf Hf O Hf Hf O O O Hf O O O Hf O O O Hf O Hf O Hf O O O O Lu O Lu O Sc O O Sc Sc O O O Sc O Lu Lu O", "tags": "11101010110011101010101001111111010100000111000000000001100111001111000111221212221211212222211111112212122121221211212111211122221221122111212211111111111111111111", "positions_angstrom": [[2.381, 5.819, 11.571], [7.66, 8.324, 9.778], [5.816, 3.949, 13.949], [5.884, 2.443, 5.667], [1.293, 0.537, 10.679], [0.564, 1.267, 5.582], [6.019, 2.452, 11.877], [8.22, 1.629, 8.467], [8.603, 5.936, 9.588], [3.369, 4.642, 11.027], [4.979, 0.571, 7.432], [3.121, 4.092, 7.85], [6.524, 9.012, 12.182], [0.877, 9.614, 10.044], [0.917, 7.473, 12.857], [8.508, 2.124, 5.427], [0.281, 7.71, 16.122], [9.2, 8.319, 6.044], [1.514, 8.326, 9.23], [8.0, 7.351, 5.438], [5.807, 0.642, 10.18], [5.835, 0.018, 8.685], [6.774, 7.866, 11.095], [1.862, 1.843, 8.944], [3.276, 1.653, 5.798], [4.494, 7.846, 9.198], [8.102, 2.001, 10.036], [3.302, 4.735, 9.362], [10.103, 5.487, 11.688], [0.905, 6.491, 11.55], [7.598, 4.404, 11.751], [0.751, 7.132, 10.03], [7.012, 6.582, 7.715], [8.545, 5.613, 11.204], [3.934, 6.487, 6.336], [3.054, 8.317, 9.743], [9.583, 1.3, 7.664], [5.411, 6.386, 5.642], [4.66, 1.943, 6.616], [0.157, 7.94, 5.395], [6.974, 6.236, 6.114], [1.146, 0.626, 12.275], [2.768, 1.097, 10.121], [6.097, 4.007, 12.344], [1.915, 0.639, 7.852], [9.534, 1.0, 6.06], [1.792, 3.168, 7.981], [2.84, 7.321, 5.477], [8.152, 7.243, 8.675], [7.395, 0.229, 8.279], [2.162, 9.77, 5.591], [4.149, 7.168, 7.778], [7.429, 4.682, 5.795], [3.195, 5.057, 6.562], [1.643, 8.293, 5.974], [1.616, 2.688, 15.134], [5.377, 7.26, 10.447], [9.048, 9.944, 5.793], [7.467, 2.858, 7.709], [4.905, 4.81, 11.553], [2.763, 3.322, 11.713], [6.946, 1.436, 11.051], [4.41, 3.12, 7.706], [1.981, 0.748, 6.207], [2.529, 3.727, 15.954], [0.511, 1.742, 9.88], [5.414, 9.019, 8.676], [3.584, 1.247, 14.115], [7.337, 3.072, 6.101], [9.196, 7.953, 7.647], [1.437, 8.235, 7.571], [7.416, 9.952, 13.194], [2.079, 1.014, 17.791], [0.479, 8.671, 19.931], [2.211, 0.524, 23.177], [0.459, 6.923, 23.602], [7.04, 2.048, 16.158], [2.215, 9.771, 21.593], [7.263, 0.623, 19.219], [5.712, 9.778, 21.59], [9.21, 0.526, 23.175], [5.712, 7.252, 21.79], [9.186, 10.116, 19.492], [5.711, 0.528, 23.174], [5.801, 5.983, 17.649], [7.554, 8.235, 16.286], [5.711, 2.002, 21.784], [7.658, 2.248, 17.958], [7.462, 8.365, 22.073], [7.462, 4.483, 23.547], [5.711, 5.778, 23.178], [0.463, 3.111, 22.075], [3.963, 4.482, 23.55], [0.562, 3.366, 19.887], [7.458, 7.392, 18.133], [0.416, 2.14, 18.282], [7.761, 6.861, 11.876], [0.451, 5.903, 19.745], [9.338, 0.94, 17.836], [5.741, 3.076, 18.228], [0.461, 4.481, 23.547], [9.212, 7.246, 21.781], [0.46, 0.706, 19.751], [7.464, 6.925, 23.6], [7.474, 8.641, 19.894], [7.462, 3.115, 22.073], [2.211, 7.244, 21.787], [9.304, 8.808, 18.033], [3.96, 8.363, 22.077], [9.165, 4.848, 19.48], [7.462, 9.733, 23.548], [0.46, 9.73, 23.544], [7.573, 3.396, 19.913], [2.212, 1.994, 21.786], [2.051, 3.59, 17.596], [3.914, 8.633, 19.969], [3.959, 6.924, 23.605], [5.756, 4.71, 19.437], [9.213, 1.997, 21.786], [9.318, 3.497, 17.924], [3.727, 3.323, 19.806], [2.197, 4.813, 19.46], [3.961, 3.114, 22.075], [3.867, 7.378, 18.221], [4.088, 3.235, 16.173], [2.206, 10.063, 19.47], [2.211, 5.774, 23.179], [5.711, 4.53, 21.592], [3.961, 1.674, 23.601], [3.963, 9.732, 23.55], [3.943, 2.122, 18.009], [7.46, 1.675, 23.599], [9.209, 9.774, 21.59], [2.222, 8.754, 17.988], [5.685, 9.891, 19.53], [9.212, 4.524, 21.589], [0.461, 1.672, 23.605], [7.378, 5.907, 19.686], [0.443, 7.39, 18.236], [2.138, 6.217, 17.918], [9.211, 5.777, 23.173], [4.085, 0.625, 19.423], [0.462, 8.36, 22.072], [2.214, 4.523, 21.594], [9.178, 6.279, 17.977], [3.892, 7.407, 16.223], [5.702, 7.025, 14.404], [5.601, 8.692, 15.535], [6.358, 10.412, 14.348], [2.059, 7.206, 15.085], [2.743, 5.14, 15.217], [2.477, 0.29, 15.652], [5.594, 8.637, 17.978], [4.461, 0.653, 16.583], [2.239, 2.214, 13.187], [5.441, 1.73, 15.02], [0.391, 10.447, 15.366], [7.823, 0.653, 12.17], [2.472, 9.182, 14.509], [9.368, 9.219, 15.999], [8.803, 9.387, 13.856], [0.5, 9.489, 13.472], [5.102, 5.449, 15.437], [4.012, 5.855, 19.616]]}, "structure_after_r2SCAN": {"cell_angstrom": [10.5, 10.5, 29.0], "elements": "O O O O Si O O Si O Si O Si O O O O O Si Si O O Si Si Si O Si O O O Si O O O Si Si O O O Si O Si O O Si O Si O O Si O O O O O Si O O O O O O Si O Si Si O O O Si O O Si O O Hf O O O O O Hf O Hf Hf O O O Hf Hf O Hf Hf O O Hf Hf O O O O O O O O O Hf O O Hf Hf O O O O O O O Hf O O O Hf Hf Hf O Hf Hf O O O Hf O O O Hf O O O Hf O Hf O Hf O O O O Lu O Lu O Sc O O Sc Sc O O O Sc O Lu Lu O", "tags": "11101010110011101010101001111111010100000111000000000001100111001111000111221212221211212222211111112212122121221211212111211122221221122111212211111111111111111111", "positions_angstrom": [[2.332, 5.841, 11.554], [7.638, 8.322, 9.759], [5.649, 3.932, 13.862], [5.884, 2.443, 5.667], [1.189, 0.492, 10.604], [0.564, 1.267, 5.582], [5.982, 2.448, 11.878], [8.22, 1.629, 8.467], [8.578, 5.927, 9.577], [3.295, 4.674, 10.95], [4.979, 0.571, 7.432], [3.121, 4.092, 7.85], [6.379, 9.005, 12.045], [0.791, 9.559, 9.994], [0.751, 7.443, 12.758], [8.508, 2.124, 5.427], [-0.037, 7.838, 15.825], [9.2, 8.319, 6.044], [1.478, 8.28, 9.214], [8.0, 7.351, 5.438], [5.754, 0.741, 10.121], [5.835, 0.018, 8.685], [6.725, 7.822, 11.038], [1.862, 1.843, 8.944], [3.276, 1.653, 5.798], [4.452, 7.824, 9.206], [8.086, 2.064, 10.017], [3.279, 4.826, 9.304], [10.054, 5.41, 11.644], [0.829, 6.444, 11.481], [7.51, 4.426, 11.73], [0.69, 7.069, 9.963], [7.012, 6.582, 7.715], [8.497, 5.599, 11.184], [3.934, 6.487, 6.336], [3.005, 8.261, 9.765], [9.583, 1.3, 7.664], [5.411, 6.386, 5.642], [4.66, 1.943, 6.616], [0.157, 7.94, 5.395], [6.974, 6.236, 6.114], [0.942, 0.618, 12.178], [2.698, 1.036, 10.137], [6.009, 4.016, 12.284], [1.915, 0.639, 7.852], [9.534, 1.0, 6.06], [1.792, 3.168, 7.981], [2.84, 7.321, 5.477], [8.152, 7.243, 8.675], [7.395, 0.229, 8.279], [2.162, 9.77, 5.591], [4.149, 7.168, 7.778], [7.429, 4.682, 5.795], [3.195, 5.057, 6.562], [1.643, 8.293, 5.974], [1.318, 2.705, 14.848], [5.366, 7.16, 10.385], [9.048, 9.944, 5.793], [7.467, 2.858, 7.709], [4.825, 4.788, 11.481], [2.628, 3.331, 11.492], [6.909, 1.489, 10.988], [4.41, 3.12, 7.706], [1.981, 0.748, 6.207], [2.224, 3.757, 15.647], [0.464, 1.731, 9.811], [5.353, 9.045, 8.768], [3.342, 1.266, 13.872], [7.337, 3.072, 6.101], [9.196, 7.953, 7.647], [1.437, 8.235, 7.571], [7.241, 9.971, 13.036], [1.812, 1.074, 17.483], [0.215, 8.709, 19.57], [1.905, 0.569, 22.807], [0.152, 6.968, 23.231], [6.819, 2.039, 15.812], [1.908, 9.816, 21.223], [6.96, 0.651, 18.864], [5.406, 9.823, 21.219], [8.904, 0.57, 22.805], [5.405, 7.296, 21.42], [8.86, 10.164, 19.149], [5.405, 0.573, 22.804], [5.558, 5.98, 17.302], [7.269, 8.335, 15.995], [5.405, 2.046, 21.414], [7.37, 2.264, 17.603], [7.156, 8.41, 21.703], [7.156, 4.527, 23.176], [5.404, 5.822, 22.808], [0.156, 3.155, 21.705], [3.656, 4.527, 23.18], [0.256, 3.39, 19.515], [7.168, 7.421, 17.788], [0.11, 2.16, 17.903], [7.753, 6.88, 11.85], [0.148, 5.935, 19.393], [9.035, 0.913, 17.435], [5.468, 3.111, 17.87], [0.155, 4.525, 23.176], [8.906, 7.291, 21.41], [0.136, 0.744, 19.376], [7.158, 6.97, 23.23], [7.144, 8.678, 19.546], [7.156, 3.16, 21.702], [1.905, 7.288, 21.417], [8.982, 8.801, 17.762], [3.654, 8.408, 21.707], [8.867, 4.868, 19.11], [7.155, 9.778, 23.178], [0.154, 9.775, 23.174], [7.274, 3.431, 19.555], [1.905, 2.038, 21.415], [1.714, 3.653, 17.263], [3.606, 8.672, 19.609], [3.653, 6.968, 23.235], [5.471, 4.747, 19.072], [8.906, 2.041, 21.415], [9.016, 3.504, 17.563], [3.444, 3.378, 19.461], [1.885, 4.853, 19.091], [3.654, 3.159, 21.705], [3.552, 7.43, 17.877], [3.775, 3.268, 15.875], [1.905, 10.109, 19.113], [1.904, 5.819, 22.808], [5.404, 4.574, 21.221], [3.654, 1.718, 23.231], [3.656, 9.777, 23.18], [3.678, 2.157, 17.703], [7.154, 1.72, 23.228], [8.902, 9.819, 21.22], [1.953, 8.824, 17.604], [5.374, 9.921, 19.161], [8.906, 4.568, 21.219], [0.155, 1.717, 23.234], [7.092, 5.94, 19.354], [0.12, 7.425, 17.896], [1.817, 6.274, 17.536], [8.905, 5.821, 22.802], [3.786, 0.667, 19.118], [0.156, 8.405, 21.702], [1.907, 4.567, 21.224], [8.881, 6.29, 17.613], [3.653, 7.378, 15.888], [5.514, 6.984, 14.1], [5.326, 8.678, 15.181], [6.125, 10.455, 14.107], [1.75, 7.202, 14.87], [2.443, 5.144, 14.872], [2.237, 0.3, 15.412], [5.282, 8.644, 17.628], [4.234, 0.706, 16.329], [2.008, 2.241, 12.955], [5.195, 1.787, 14.714], [0.163, 10.549, 15.148], [7.776, 0.63, 12.046], [2.232, 9.182, 14.312], [9.079, 9.402, 15.794], [8.59, 9.379, 13.722], [0.268, 9.478, 13.323], [4.812, 5.474, 15.185], [3.708, 5.891, 19.227]]}, "run_times": ["melt and quench of 2 cells with the learned potential PET-MAD, 64 runs (164 atoms): 2,068 to 5,318 s each on 4 vCPUs (AMD EPYC, Intel Xeon).", "r²SCAN relaxation, 128 runs (164 atoms): 130 to 958 s each on 16 vCPUs (AMD EPYC, Intel Xeon).", "HSE06 single point, 4 runs (164 atoms): 495 to 709 s each on 16 vCPUs (AMD EPYC)."]}